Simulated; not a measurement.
{"formula": "CsCaBr3", "space_group": "Pm-3m", "property": "relaxed structure and formation energy", "method": {"name": "r²SCAN+rVV10", "program": "dft", "known_error": "On compounds with a large volume per atom in our tests, it missed measured formation enthalpies by 0.06 eV per atom and volumes by 1.7% on average. Its competing phases and elements may have used one too. Put on one zero, their energies agreed within 0.13 meV per atom in nine of ten, but about one magnetic run in fifty ended in another state."}, "notes": ["The hull is built from a list of measured and predicted phases of these elements, in the same method. Most of those were relaxed by a learned potential and then loosely by DFT, which in a few left the potential's cell as it was.", "The formation energy is relative to bcc Cs, fcc Ca and solid Br₂.", "The gap of a halide in r²SCAN+rVV10 is typically 25 to 35% too narrow, by our tests."], "caution": "Some of these results are doubtful; see the notes after them.", "values": {"formation_energy_eV_per_atom": -2.254, "energy_above_hull_meV_per_atom": 0, "cohesive_energy_eV_per_atom": 3.74, "band_gap_eV": 5.18, "gap_is_direct": false, "least_direct_gap_eV": 5.43, "density_g_per_cm3": 3.79, "volume_Å3_per_atom": 36.2, "magnetic_order": "none", "dimensions_of_bonding": 3, "is_polar": false, "nearest_neighbours_Å": {"Ca–Br": 2.83, "Cs–Br": 4.0}, "neighbours": {"Cs": "12 Br at 4.00 Å [CsBr₁₂ cuboctahedron]", "Ca": "6 Br at 2.83 Å [CaBr₆ octahedron]", "Br": "2 Ca at 2.83 Å (180° apart) and 4 Cs at 4.00 Å"}, "lowest_mixture_of_other_formulas": [{"formula": "Cs4Ca3Br10", "space_group": "I4/mmm", "share_of_atoms": 0.85, "formation_energy_eV_per_atom": -2.23, "structure_is_from": "Alexandria"}, {"formula": "CaBr2", "space_group": "R-3m", "share_of_atoms": 0.15, "formation_energy_eV_per_atom": -2.298, "structure_is_from": "Alexandria"}], "energy_above_that_mixture_meV_per_atom": -14}, "measured": ["The measured melting point is 1096 K, by differential thermal analysis (Bao et al., Rare Metals, 2006).", "Measured on CsCaBr3 (Pm-3m): density 3.72 g/cm³ (Eu2+-doped)."], "structure": {"cell": {"a": 5.656}, "sites": [["Cs", "1a", 0, 0, 0], ["Ca", "1b", 0.5, 0.5, 0.5], ["Br", "3c", 0, 0.5, 0.5]], "relaxed_in": "r²SCAN+rVV10", "before_relaxation": {"source": "a calculated one from the Materials Project", "space_group": "Pm-3m", "cell": {"a": 5.709}, "sites": [["Cs", "1a", 0, 0, 0], ["Ca", "1b", 0.5, 0.5, 0.5], ["Br", "3c", 0, 0.5, 0.5]]}}, "notes_on_the_results": {"notes": ["A learned potential took the relaxation's first steps, and DFT finished it. Its relaxation looked for no distortion of lower symmetry, except any that an order of spins or orbitals brings. A separate calculation of its harmonic phonons, in the same method, gave an imaginary mode. That may mean that the crystal would distort at 0 K. These values are for the structure as given.", "Through its 6 Br, Ca shares corners with 6 Ca (Ca–Br–Ca 180°). That count leaves out Cs.", "The CaBr₂ in the mixture lies 7 meV per atom below a measured form, which is in space group Pnnm (COD 4031227).", "Another structure of this formula, one built by analogy with a form of CsCaCl₃, in space group I4/mcm, lies 2 meV per atom below the crystal, which counts as a tie, and has nearly the same volume.", "The relaxed crystal is itself among the listed phases, one from the Materials Project, and the Materials Project or the COD lists a sample in its space group.", "No moments survive from a start with parallel spins.", "The band gap is indirect, from R to Γ. The least direct gap lies at Γ."]}, "run_times": {"relaxation_and_ground_state": ["r²SCAN+rVV10 single point (5 atoms, 54 k-points, spin-polarised): 7 s on 4 vCPUs (AMD EPYC).", "r²SCAN+rVV10 relaxation, 2 runs (5 atoms): 7 s (54 k-points, 5 steps) and 10 s (256 k-points, 2 steps) on 4 vCPUs (AMD EPYC).", "r²SCAN+rVV10 single point with band energies, 2 runs (5 atoms, 54 k-points): 6 s (bands at 10 k-points) and 8 s (bands at 36 k-points) on 4 vCPUs (AMD EPYC).", "Together these used 2.5 vCPU-minutes."]}}